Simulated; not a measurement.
{"formula": "BaSr2SnN", "space_group": "P4/mmm", "property": "optical response and colour of a metal", "method": {"name": "r²SCAN+rVV10", "program": "dft", "known_error": "In our tests on 21 metals, its reflectance near 633 nm missed the measured one by 4 percentage points in the median, but by 19 to 28 in copper, TiN and AuAl₂, and in an earlier test by 38 in VN."}, "notes": ["The spectrum is that of independent particles, without local fields or spin–orbit coupling. The free electrons' damping isn't calculated, but taken as 0.1 eV. The transitions between bands are smeared by 0.1 eV, and their lifetimes, which would smooth peaks and dips, are left out.", "A reflectance is a flat surface's at normal incidence, and the colour is that of its mirror reflection in daylight. They and ε are means over polarisations. The film is free-standing and has that mean ε, and the sunlight is AM1.5G. The sphere is far smaller than the wavelength, and a value for a range is a mean over photon energy.", "These are the figures of the magnetic order that is given, and can change much with that order. The plasma energy and colour can be far off if the moments are false.", "The lowest plasmon is taken as the first energy at which ε₁ rises through zero with an ε₂ under 2, or under 5 if that zero is sharp. The strongest peak of energy loss can lie far higher.", "The remaining notes are on the crystal's structure and ground state.", "r²SCAN+rVV10 can give a metal moments that are too large, or that the real one lacks, and can choose the wrong order."], "caution": "The crystal's structure or ground state is in some doubt; see the notes after the results.", "values": {"unscreened_plasma_energy_of_free_electrons_eV": 3.0, "least_unscreened_plasma_energy_over_polarisations_eV": 2.67, "polarisation_of_plasmon_and_onset": "along c", "lowest_plasmon_eV": 1.41, "interband_onset_eV": null, "width_of_clear_window_above_plasmon_eV": 0.0, "reflectance_percent": {"450 nm": 32, "550 nm": 28, "633 nm": 24, "650 nm": 23}, "permittivity_at_633_nm": {"ε1": 7.4, "ε2": 3.2}, "interband_ε2": {"0.5 eV": 14, "0.75 eV": 6.8, "1 eV": 3.4, "1.25 eV": 1.7, "1.5 eV": 1.0, "2 eV": 3.4, "3 eV": 8.9, "5 eV": 4.7}, "colour_CIELAB": {"L*": 59, "a*": -1, "b*": -7, "C*": 7}, "sunlight_absorbed_by_an_opaque_piece_percent": 65, "daylight_through_a_10_nm_film_percent": 57, "width_of_hyperbolic_range_eV": 0.0, "absorption_of_a_small_sphere_in_water_um2_per_um3": {"400 to 700 nm": 9.7, "700 to 1350 nm": 15}, "mean_interband_ε2_from_800_to_2500_nm": 4.4}, "structure": {"cell": {"a": 5.284, "c": 5.324}, "sites": [["Ba", "1a", 0, 0, 0], ["Sr", "2e", 0, 0.5, 0.5], ["Sn", "1c", 0.5, 0.5, 0], ["N", "1b", 0, 0, 0.5]], "relaxed_in": "r²SCAN+rVV10", "starting_structure": "a calculated one from the Alexandria database"}, "ground_state": {"method": "r²SCAN+rVV10", "program": "dft", "energy_above_hull_meV_per_atom": 39, "magnetic_order": "ferromagnetic", "kind_of_order_is_decided_in_this_method": false}, "notes_on_the_results": {"notes": ["The free electrons' plasma energy is 3.00 eV (2.7 across c and 3.6 along c). The plasmon is given for light polarised along c, where the crystal conducts best. With the transitions between bands, the lowest plasmon lies at 1.41 eV, where that polarisation's ε₁ rises through zero and ε₂, with the free electrons' part, is 2.0. With such a loss a zero counts only if its width is under a fifth of its energy, and this one's width is 0.23 eV, which depends on the assumed damping. By axis, the lowest plasmons are: 1.25 eV across c and 1.41 eV along c.", "Up to 8 eV, the mean ε₂ of the transitions between bands has a local peak of 12 at 3.5 eV. For light polarised along c, the ε₂ of the transitions between bands is already over 1 at 0.3 eV, the lowest energy that is looked at, so no onset is given. It is over 1 at the plasmon, so no clear window, in which it would stay under 1, opens there.", "At 633 nm, depending on the polarisation, it reflects 23% across c and 26% along c, a contrast of 3 points.", "Between 0.5 and 5 eV, a small sphere of it in water absorbs with its most prominent peak at 1.11 eV, where its cross-section for each volume is 40 μm² per μm³ and ε is −2.8 + 2.2i for the polarisation that absorbs most. By 5 eV that cross-section has risen further, to 83. The sphere's plasmon needs ε₁ near −3.5 and a small ε₂.", "From 3.58 eV to 4.11 eV, ε₁ is negative for one polarisation and positive for another, and that is the widest of several such stretches. But to count as hyperbolic it has to be larger in size than ε₂ in both, and no such range is 0.05 eV wide. Within that stretch it comes nearest at 4.01 eV, where ε is 1.4 + 9.0i across c and −1.4 + 8.9i along c.", "The remaining notes are on the crystal's structure and ground state.", "The magnetic order is undecided, since the lowest states are too close to rank with confidence."]}, "run_times": {"this_property": ["r²SCAN+rVV10 single point with independent-particle optics (5 atoms, 600 k-points, 150-point k-mesh for the optics, 81 bands, k·p interpolation between the k-points, spin-polarised): 92 s on 4 vCPUs (AMD EPYC)."]}}